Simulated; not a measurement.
{"formula": "Bi10Se3", "space_group": "R-3m", "property": "relaxed structure and formation energy", "method": {"name": "r²SCAN+rVV10", "program": "dft", "known_error": "On layered crystals in our tests, it missed measured formation enthalpies by 0.08 eV per atom and volumes by 1.9% on average. Its competing phases and elements may have used any of our builds. Put on one zero, their energies agreed within 0.13 meV per atom in nine of ten, but about one magnetic run in fifty ended in another state."}, "notes": ["A learned potential took the relaxation's first steps, and DFT finished it. No distortion of lower symmetry was looked for, except any that an order of spins or orbitals brings, so the crystal may be unstable against one.", "The values with spin–orbit coupling rest on a further run, with no atom moved. All the others leave it out. In our tests on four compounds of Pb, formation energies lay 0.12 eV per atom below measured enthalpies on average without the coupling, and 0.03 below with it.", "The hull is built from a list of measured and predicted phases of these elements, in the same method. Most of those were relaxed by a learned potential and then loosely by DFT, which in a few left the potential's cell as it was.", "Without spin–orbit coupling, which lowers free atoms of Tl, Pb, Bi and Po, the cohesive energy is too high.", "A label such as Bi1 counts that element's sites, in the structure's order.", "The formation energy is relative to rhombohedral Bi and trigonal Se.", "Our list of phases has no other structure of this formula, so none was compared."], "caution": "Some of these results are doubtful; see the notes after them.", "values": {"formation_energy_eV_per_atom": -0.161, "energy_above_hull_meV_per_atom": 8, "cohesive_energy_eV_per_atom": 2.74, "band_gap_eV": 0.0, "states_at_fermi_level_per_eV_per_atom": null, "unenhanced_sommerfeld_coefficient_mJ_per_K2_per_mol_of_atoms": null, "density_g_per_cm3": 9.05, "volume_Å3_per_atom": 32.84, "magnetic_order": "none", "formation_energy_with_spin_orbit_eV_per_atom": -0.133, "band_gap_with_spin_orbit_eV": 0.0, "states_at_fermi_level_with_spin_orbit_per_eV_per_atom": null, "dimensions_of_bonding": 2, "is_polar": false, "nearest_neighbours_Å": {"Bi–Se": 2.92, "Bi–Bi": 3.03}, "neighbours": {"Bi1": "3 Bi at 3.04 Å and 3 Se at 3.47 Å", "Bi2, Bi3 and Bi5": "6 Bi (3 at 3.03 to 3.04 and 3 at 3.61 Å) [octahedron, uneven bonds, angles 75 to 96°]", "Bi4": "6 Se (3 at 2.92 and 3 at 3.09 Å) [BiSe₆ octahedron, angles 86 to 98°]", "Se1": "6 Bi at 3.09 Å [SeBi₆ octahedron]", "Se2": "6 Bi (3 at 2.92 and 3 at 3.47 Å)"}, "lowest_mixture_of_other_formulas": [{"formula": "Bi", "share_of_atoms": 0.615}, {"formula": "Bi2Se3", "space_group": "R-3m", "share_of_atoms": 0.385, "formation_energy_eV_per_atom": -0.439, "structure_is_from": "the Materials Project"}], "energy_above_that_mixture_meV_per_atom": 8}, "structure": {"cell": {"a": 4.392, "c": 76.649}, "sites": [["Bi", "6c", 0, 0, 0.0728], ["Bi", "6c", 0, 0, 0.1499], ["Bi", "6c", 0, 0, 0.2387], ["Bi", "6c", 0, 0, 0.3103], ["Bi", "6c", 0, 0, 0.4615], ["Se", "3a", 0, 0, 0], ["Se", "6c", 0, 0, 0.3752]], "relaxed_in": "r²SCAN+rVV10", "before_relaxation": {"source": "a calculated one, made by putting other elements into a structure from the Materials Project or the Crystallography Open Database and relaxing it with the learned potential PET-OMat", "space_group": "R-3m", "cell": {"a": 4.456, "c": 77.728}, "sites": [["Bi", "6c", 0, 0, 0.0729], ["Bi", "6c", 0, 0, 0.1496], ["Bi", "6c", 0, 0, 0.2388], ["Bi", "6c", 0, 0, 0.3104], ["Bi", "6c", 0, 0, 0.4618], ["Se", "3a", 0, 0, 0], ["Se", "6c", 0, 0, 0.3748]]}}, "notes_on_the_results": {"notes": ["Through its 3 Se, Bi1 shares edges with 3 Bi, and corners with 9 Bi (Bi–Se–Bi 78 to 167°). Through its 6 Se, Bi4 shares edges with 12 Bi, and corners with 6 Bi (Bi–Se–Bi 167 to 180°).", "The strongest bonds, judged by their lengths, form layers, and the shortest contact between those is Bi–Bi at 3.61 Å.", "No moments survive from a start with parallel spins.", "It has no gap, as the valence and conduction bands overlap, by at least 0.09 eV.", "With spin–orbit coupling it has no gap, as the valence and conduction bands overlap by at least 0.19 eV. Without it there is none, as they overlap by at least 0.09 eV. The two overlaps come from different k-points, so a change in them needn't all be the coupling's.", "Its bands, in r²SCAN+rVV10, touch or overlap only slightly, and that functional can close a real gap.", "No value is given for the states at the Fermi level or the Sommerfeld coefficient, since the k-mesh may be too coarse for them."]}, "run_times": {"relaxation_and_ground_state": ["The learned potential PET-MAD, first guess at the structure, which DFT may not use (13 atoms): 16 s on 4 vCPUs (AMD EPYC).", "r²SCAN+rVV10 single point, 3 runs (13 atoms, 49 k-points): from 7 s (light settings) to 16 s (spin-polarised) on 4 vCPUs (AMD EPYC), summing to 33 s.", "r²SCAN+rVV10 relaxation, 3 runs (13 atoms): from 12 s (100 k-points, 6 steps) to 19 s (242 k-points, 7 steps) on 16 vCPUs (AMD EPYC), summing to 45 s.", "r²SCAN+rVV10 single point with band energies, 4 runs (13 atoms, 169 k-points): from 12 s (bands at 61 k-points) to 33 s (bands at 231 k-points) on 16 vCPUs (AMD EPYC), summing to 76 s.", "r²SCAN+rVV10 single point with density of states (13 atoms, 49 k-points, 392-point k-mesh for the density of states): 17 s on 16 vCPUs (AMD EPYC).", "r²SCAN+rVV10+SOC single point with density of states (13 atoms, 49 k-points, 392-point k-mesh for the density of states): 33 s on 16 vCPUs (AMD EPYC).", "r²SCAN+rVV10+SOC single point with band energies (13 atoms, 49 k-points, bands at 12 k-points): 16 s on 16 vCPUs (AMD EPYC).", "Together these used 53 vCPU-minutes."]}}